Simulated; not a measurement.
{"formula": "Sr2Pd3AlGe4", "space_group": "P-4m2", "property": "plasma frequency and Fermi velocity", "method": {"name": "r²SCAN", "program": "The DFT code and BoltzTraP2 26.3.1", "known_error": "In our tests on 28 metals, its plasma frequencies missed the measured ones by 13% in the median and were mostly too high, most of all in the magnets Fe and FeSn, at 1.7 and 2.6 times the measured."}, "notes": ["BoltzTraP2 interpolated the bands from 252 irreducible k-points. The sums over the Fermi surface are at 300 K, without spin–orbit coupling. The plasma frequency is Drude's, unscreened. All electrons are taken to have one mean free path λ, which isn't calculated. Correlations that make electrons heavier are left out."], "values": {"plasma_frequency_eV": 4.78, "rms_fermi_velocity_1e5_m_per_s": 6.56, "resistivity_times_mean_free_path_1e-16_ohm_m2": 14.7, "lowest_plasma_frequency_eV": 3.21, "highest_plasma_frequency_eV": 5.39, "resistivity_times_mean_free_path_along_best_axis_1e-16_ohm_m2": 11.9, "resistivity_times_mean_free_path_along_worst_axis_1e-16_ohm_m2": 28.2}, "structure": {"cell": {"a": 4.3, "c": 10.765}, "sites": [["Sr", "2g", 0, 0.5, 0.2544], ["Pd", "1a", 0, 0, 0], ["Pd", "2g", 0, 0.5, 0.6258], ["Al", "1b", 0.5, 0.5, 0], ["Ge", "1c", 0.5, 0.5, 0.5], ["Ge", "1d", 0, 0, 0.5], ["Ge", "2g", 0, 0.5, 0.862]], "relaxed_in": "r²SCAN", "starting_structure": "a calculated one from the Alexandria database"}, "ground_state": {"method": "r²SCAN", "program": "dft", "energy_above_hull_meV_per_atom": 69, "magnetic_order": "none"}, "notes_on_the_results": {"notes": ["The plasma frequency is 5.39 eV in the ab plane and 3.21 along c, with a root mean square of 4.78. On their own k-mesh, these sums have 0.40 states per eV and atom at the Fermi level.", "The resistivity times λ is 11.9 × 10⁻¹⁶ Ω m² in the ab plane and 28.2 along c, with a harmonic mean of 14.7."]}, "run_times": {"this_property": ["r²SCAN single point with band energies (10 atoms, 256 k-points, bands at 50 k-points): 25 s on 4 vCPUs (AMD EPYC).", "r²SCAN single point with band energies, 4 runs (10 atoms, 256 k-points): from 15 s (bands at 112 k-points) to 35 s (bands at 320 k-points) on 16 vCPUs (AMD EPYC), summing to 1.7 min.", "BoltzTraP2, band interpolation and Boltzmann transport, 3 runs (10 atoms, 6 bands): from 6 s (50 irreducible k-points) to 6 s (252 irreducible k-points) on 4 vCPUs (AMD EPYC), summing to 18 s.", "Together these used 30 vCPU-minutes."]}}